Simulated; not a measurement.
{"material": "Pnma NiGe(001) on Pm-3m NdHg(100)", "family": "joints between two conductors", "design": {"substrate": "NdHg", "film": "NiGe", "fit": 1}, "method": "One abrupt interface between two stoichiometric slabs in vacuum, at 0 K, with the film strained to the substrate. Indices are on the axes of each space group's standard setting. Each crystal was relaxed beforehand in r²SCAN+rVV10 in VASP. The learned potential PET-MAD ranked its faces and endings, and with D3 chose the arrangement, and but for magnetic metals and some other magnets set the film's thinning and inner displacements and each slab's far face, which DFT holds as they are. r²SCAN+rVV10 in our DFT code (PAW, 480 eV, dipole correction) relaxed up to 6 Å on each side of the interface, and the same atoms of each slab alone, for up to three pairs of endings. The values are those of the pair with the highest work of separation less the cost of its two cuts, which is the potential's less what the bare slabs gain in DFT.", "check_against_measurements": {"summary": "The works were compared with published values for 30 pairs. The 6 pairs of solid elements, whose values rest on estimated surface energies, were 0.27 J/m² off (root mean square), but the 24 of a metal on a carbide, nitride or boride, mostly measured as liquid drops and then raised by 28% (the median by which the solid metals' calculated surface energies exceed their liquids' measured surface tensions), were 1.3 J/m² too high on average, and their differences hardly beat predicting none (1.15 against 1.26 J/m²). The work functions of 41 faces, nearly all of elements, were 0.31 eV off, and 0.11 eV too low on average. Works between other compounds, and the distance, are unchecked. About a fifth of the library was added after this comparison: most of its magnets, ordered alloys and semimetals, every crystal of over 24 atoms, and those with Pr, Nd or a noble gas.", "properties": {"work of separation": {"bar": "missed, with an error in a change of 1.18 J/m², against a bar of 0.45 and 1.44 for predicting no change", "least_change_taken_as_resolved": "1.45 J/m²"}, "contact potential": {"bar": "missed, with an error in a change of 0.41 eV, against a bar of 0.30 and 0.82 for predicting no change", "least_change_taken_as_resolved": "0.45 eV"}}}, "warnings": ["The 4f electrons of Nd are held in the core, as for a trivalent atom, by pslibrary's PAW files with an added f projector that was set by agreement with VASP.", "Nothing tests how far the two crystals would react in time, or whether this interface could be grown. Other faces, endings or oxygen contents can give very different values."], "substrate": {"formula": "NdHg", "space_group": "Pm-3m", "lattice_lengths_A": [3.8, 3.8, 3.8], "face": "(100)", "cells_in_the_ending": 1, "outer_planes_before_relaxing": "Nd, Hg at 1.9 Å", "on_the_relaxed_bare_face": "each element's outermost atom lies at a depth of 0.0 Å for Nd and 1.6 Å for Hg", "bare_work_function_eV": 3.18}, "film": {"formula": "NiGe", "space_group": "Pnma", "lattice_lengths_A": [5.315, 3.426, 5.777], "face": "(001)", "cells_in_the_ending": 1, "outer_planes_before_relaxing": "Ge, Ni at 0.6 Å, Ni at 1.3 Å, Ge at 1.9 Å", "on_the_relaxed_bare_face": "each element's outermost atom lies at a depth of 0.0 Å for Ge and 0.5 Å for Ni", "note": "The lattice lengths are the unstrained crystal's, and the bare levels the strained film's.", "bare_work_function_eV": 4.41}, "fit": "3 cells of NiGe(001) on 4 of NdHg(100), with [100] along [011], in 57.8 Å² and 80 atoms; the film is strained by +4.6% and +1.1% in the plane and −3.5% along its normal", "values": {"work_of_separation_J_per_m2": 2.83, "shortest_distance_across_A": 2.74, "contact_potential_eV": 1.23}, "standard_errors": {}, "definitions": {"work_of_separation_J_per_m2": "The energy to part the interface into two relaxed slabs, with the film still strained.", "shortest_distance_across_A": "The shortest distance between an atom of the substrate and one of the film.", "contact_potential_eV": "The film's work function less the substrate's, on the bare faces that join."}, "search": ["the learned potential PET-MAD, with D3's dispersion, relaxed 32 placings of 2 pairs of endings, and has a work of separation of 2.81 J/m² for this one", "NdHg ends, before relaxing and in one cell of its face, in Nd, Hg at 1.9 Å", "NiGe ends, before relaxing and in one cell of its face, in Ge, Ni at 0.6 Å, Ni at 1.3 Å, Ge at 1.9 Å", "the potential has no spin, and was given La in place of Nd"], "other_endings": ["in the same DFT with NdHg ending in Hg, Nd at 1.9 Å, which ranks 1.08 J/m² behind: contact potential +0.24 eV and work of separation 1.79 J/m², with a bare work function of 4.17 eV for NdHg and Ge–Hg nearest across (its joined cell's furthest atom, of Hg, moved 0.59 Å)"], "bonding": "shortest distance across 2.74 Å (Ni–Nd, the film's atom first); contacts within 1.17 times their covalent radii and 0.7 Å of both atoms' shortest: Ni–Nd 13.9 per nm² at 2.74–3.35 Å, Ge–Nd 15.6 per nm² at 2.83–3.21 Å", "structure": {"cell_A": [[3.8, 3.8, 0.0], [-7.6, 7.6, 0.0], [0.0, 0.0, 40.32]], "symbols": "Hg Nd Hg Nd Hg Nd Hg Nd Hg Nd Hg Nd Hg Nd Hg Nd Hg Nd Hg Nd Hg Nd Hg Nd Hg Nd Hg Nd Hg Nd Hg Nd Ge Ni Ni Ge Ge Ni Ni Ge Ge Ni Ni Ge Ge Ni Ni Ge Ge Ni Ni Ge Ge Ni Ni Ge Ge Ni Ni Ge Ge Ni Ni Ge Ge Ni Ni Ge Ge Ni Ni Ge Ge Ni Ni Ge Ge Ni Ni Ge", "substrate_atoms": 32, "positions_from_the_learned_potential_A": [[-1.89, 5.69, 7.31], [0.01, 7.59, 9.15], [-1.89, 5.7, 11.14], [-3.8, 3.8, 13.16], [-1.9, 5.7, 15.06], [-3.81, 3.84, 17.4], [-1.81, 5.67, 19.37], [0.0, 7.58, 21.8], [-1.89, 9.49, 7.31], [-3.79, 7.59, 9.15], [-5.69, 5.7, 11.14], [-3.8, 7.6, 13.16], [-1.9, 9.5, 15.06], [-3.71, 7.48, 16.99], [-2.03, 9.49, 19.1], [-4.07, 7.72, 20.82], [-5.69, 9.49, 7.31], [-3.79, 11.39, 9.15], [-5.69, 9.5, 11.14], [0.0, 0.0, 13.16], [1.9, 1.9, 15.06], [-0.01, 0.06, 17.16], [-5.61, 9.49, 18.75], [-3.75, 11.34, 21.59], [1.91, 5.69, 7.31], [0.01, 3.79, 9.15], [-1.89, 1.9, 11.14], [0.0, 3.8, 13.16], [-1.9, 1.9, 15.06], [-0.1, 3.89, 17.02], [1.82, 5.7, 19.19], [0.29, 3.43, 20.84], [-0.9, 1.46, 33.01], [0.59, 5.49, 32.56], [-1.38, 3.52, 32.03], [1.0, 3.36, 31.62], [1.24, 6.14, 30.37], [-0.17, 2.19, 29.94], [1.7, 4.07, 29.28], [-0.7, 4.2, 28.74], [-0.88, 1.42, 27.66], [0.54, 5.35, 27.09], [-1.36, 3.45, 26.53], [0.98, 3.29, 25.87], [1.4, 6.11, 24.8], [-0.1, 2.07, 24.13], [1.57, 4.1, 23.67], [-0.94, 4.26, 23.27], [-3.44, 3.99, 33.01], [-1.95, 8.02, 32.56], [-3.91, 6.05, 32.03], [-1.54, 5.9, 31.62], [-1.3, 8.67, 30.37], [-2.71, 4.73, 29.94], [-0.83, 6.6, 29.28], [-3.24, 6.73, 28.74], [-3.44, 3.99, 27.64], [-2.1, 7.99, 27.11], [-4.01, 6.05, 26.52], [-1.6, 5.87, 26.23], [-1.35, 8.71, 24.8], [-2.8, 4.67, 24.66], [-0.78, 6.49, 24.12], [-3.0, 6.58, 23.24], [-5.97, 6.53, 33.01], [-4.48, 10.55, 32.56], [-6.44, 8.59, 32.03], [-4.07, 8.43, 31.62], [-3.83, 11.2, 30.37], [-5.24, 7.26, 29.94], [-3.36, 9.14, 29.28], [-5.77, 9.26, 28.74], [-6.0, 6.56, 27.68], [-4.58, 10.42, 27.04], [-6.49, 8.52, 26.44], [-4.13, 8.39, 25.83], [-3.88, 11.13, 24.76], [-5.29, 7.26, 24.09], [-3.33, 9.04, 23.63], [-5.61, 9.42, 22.94]], "relaxed_positions_A": [[-1.89, 5.69, 7.31], [0.01, 7.59, 9.15], [-1.89, 5.7, 11.14], [-3.8, 3.8, 13.16], [-1.9, 5.7, 15.06], [-3.8, 3.8, 17.38], [-1.82, 5.65, 19.26], [0.13, 7.65, 21.45], [-1.89, 9.49, 7.31], [-3.79, 7.59, 9.15], [-5.69, 5.7, 11.14], [-3.8, 7.6, 13.16], [-1.9, 9.5, 15.06], [-3.69, 7.47, 16.89], [-1.98, 9.51, 18.88], [-4.05, 7.77, 20.55], [-5.69, 9.49, 7.31], [-3.79, 11.39, 9.15], [-5.69, 9.5, 11.14], [0.0, 0.0, 13.16], [1.9, 1.9, 15.06], [-0.01, 0.02, 17.03], [-5.64, 9.47, 18.5], [-3.75, 11.32, 21.35], [1.91, 5.69, 7.31], [0.01, 3.79, 9.15], [-1.89, 1.9, 11.14], [0.0, 3.8, 13.16], [-1.9, 1.9, 15.06], [-0.11, 3.9, 16.91], [1.88, 5.67, 18.95], [0.31, 3.42, 20.57], [-0.91, 1.46, 32.73], [0.58, 5.49, 32.27], [-1.38, 3.53, 31.74], [0.99, 3.37, 31.33], [1.23, 6.14, 30.09], [-0.18, 2.2, 29.65], [1.7, 4.08, 28.99], [-0.71, 4.2, 28.45], [-0.89, 1.45, 27.38], [0.52, 5.35, 26.82], [-1.4, 3.45, 26.23], [0.98, 3.33, 25.57], [1.33, 6.09, 24.49], [-0.11, 2.09, 23.87], [1.58, 4.08, 23.36], [-0.89, 4.28, 22.98], [-3.44, 4.0, 32.73], [-1.95, 8.03, 32.27], [-3.91, 6.06, 31.74], [-1.54, 5.9, 31.33], [-1.3, 8.68, 30.09], [-2.71, 4.73, 29.65], [-0.83, 6.61, 28.99], [-3.24, 6.74, 28.45], [-3.44, 4.0, 27.36], [-2.09, 7.96, 26.83], [-4.0, 6.04, 26.22], [-1.59, 5.87, 25.88], [-1.36, 8.75, 24.49], [-2.78, 4.68, 24.3], [-0.84, 6.56, 23.77], [-3.11, 6.59, 22.96], [-5.97, 6.53, 32.73], [-4.48, 10.56, 32.27], [-6.45, 8.59, 31.74], [-4.07, 8.44, 31.33], [-3.83, 11.21, 30.09], [-5.24, 7.27, 29.65], [-3.37, 9.14, 28.99], [-5.77, 9.27, 28.45], [-6.0, 6.56, 27.38], [-4.6, 10.44, 26.77], [-6.5, 8.54, 26.16], [-4.11, 8.42, 25.56], [-3.9, 11.13, 24.48], [-5.34, 7.32, 23.86], [-3.36, 9.04, 23.35], [-5.63, 9.41, 22.61]], "largest_force_eV_per_A": 0.034}, "run_times": ["structure search with the learned potential PET-MAD and D3 (80 atoms): 179 s on 16 vCPUs (AMD EPYC).", "r²SCAN+rVV10 relaxation of a slab in our DFT code, 2 runs (48 to 80 atoms): 104 to 431 s each on 16 vCPUs (AMD EPYC).", "r²SCAN+rVV10 single point of a slab in our DFT code, 2 runs (48 to 80 atoms): 64 to 255 s each on 16 vCPUs (AMD EPYC, Intel Xeon).", "r²SCAN+rVV10 relaxation of a slab in our DFT code, 3 runs (32 to 80 atoms): 197 to 1,590 s each on 16 vCPUs (AMD EPYC).", "r²SCAN+rVV10 single point of a slab in our DFT code, 3 runs (32 to 80 atoms): 135 to 966 s each on 16 vCPUs (AMD EPYC)."]}